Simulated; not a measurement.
{"formula": "CaAgScSe3", "space_group": "Cmcm", "property": "effective masses", "method": {"name": "r²SCAN without spin–orbit coupling or phonons, as the bare bands' conductivity masses, averaged over each edge's carriers at 300 K", "program": "The DFT code and BoltzTraP2 26.3.1", "known_error": "In our tests against HSE06 with spin–orbit coupling, r²SCAN's mean masses were 8% off for the electrons of 12 semiconductors and 13% off for the holes of nine, which were mostly too light."}, "notes": ["A carrier's mass is the harmonic mean over directions.", "The distance to the next band is the least at one k-point, among the states within 0.1 eV of the edge.", "Coordinates of k are in the reciprocal axes of the conventional cell.", "The remaining notes are on the crystal's structure and ground state.", "r²SCAN puts Cu's and Ag's filled d levels too high, so such a compound's gap is typically 0.6 to 1.1 eV too narrow, and can close."], "values": {"electron_mass_mₑ": 0.93, "electron_masses_by_direction_mₑ": {"along a": 0.47, "along c": 1.8, "along b": 1.9}, "electron_density_of_states_mass_mₑ": 1.0, "effective_density_of_conduction_states_at_300_K_per_cm3": 2.6e+19, "conduction_bottom_at": "zone-boundary point k = (0, 1, 0)", "distance_to_the_next_conduction_band_eV": 0.03, "hole_mass_mₑ": 0.72, "hole_masses_by_direction_mₑ": {"along c": 0.37, "along a": 0.98, "along b": 2.3}, "hole_density_of_states_mass_mₑ": 1.1, "effective_density_of_valence_states_at_300_K_per_cm3": 2.7e+19, "valence_top_at": "Γ", "distance_to_the_next_valence_band_eV": 0.0}, "structure": {"cell": {"a": 3.975, "b": 13.295, "c": 10.426}, "sites": [["Ag", "4c", 0, 0.4731, 0.25], ["Ca", "4c", 0, 0.7611, 0.25], ["Sc", "4a", 0, 0, 0], ["Se", "4c", 0, 0.0984, 0.25], ["Se", "8f", 0, 0.3609, 0.0511]], "relaxed_in": "r²SCAN", "starting_structure": "a calculated one from the Open Quantum Materials Database"}, "ground_state": {"method": "r²SCAN", "program": "dft", "energy_above_hull_meV_per_atom": 99, "magnetic_order": "none"}, "run_times": {"this_property": ["r²SCAN single point with band energies (12 atoms, 48 k-points, bands at 50 k-points): 18 s on 4 vCPUs (Intel Xeon).", "r²SCAN single point with band energies, 5 runs (12 atoms, 48 k-points): from 12 s (bands at 246 k-points) to 19 s (bands at 320 k-points) on 16 vCPUs (AMD EPYC), summing to 71 s.", "BoltzTraP2, band interpolation and Boltzmann transport (12 atoms, 6 bands, 550 irreducible k-points): 21 s on 4 vCPUs (Intel Xeon).", "Together these used 22 vCPU-minutes."]}}